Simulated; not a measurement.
{"formula": "Cs3CoI5", "space_group": "Pnma", "property": "magnetic ordering temperature, exchange couplings and magnons", "method": {"name": "r²SCAN+U+rVV10 (U = 2.3 eV on Co) fit to collinear orders' energies, with a classical Monte Carlo", "program": "The DFT code and UppASD 6.0.2", "known_error": "On oxides and fluorides with a U it was mostly too low, and came within a quarter of the measured ordering temperature for 7 of 9 in our first test but only 1 of 11 in a second, where it gave 0.1 to 2 times the measured one, and it was far too high for a ferromagnetic iodide."}, "notes": ["The couplings are from the energies of collinear orders, with the relaxed crystal held. 10 runs were made, in cells of up to 72 atoms. The k-meshes have 4 to 8 points.", "The Curie–Weiss temperature is much rougher than an ordering temperature, and can have the wrong sign where couplings compete.", "A coupling's neighbours are the number of such pairs that an atom of its first site has, on average.", "With the same couplings, quantum spins S would have mean-field and Curie–Weiss temperatures (S + 1)/S times as large as these classical ones.", "With a U the couplings and magnons may still be too strong. Classical spins order too low, which can hide that in the temperature.", "The values leave out spin–orbit coupling.", "The remaining notes are on the crystal's structure and ground state.", "In our tests on five chlorides and bromides, the gap in r²SCAN with a U was up to 1.5 eV too narrow.", "With spin–orbit coupling a gap in r²SCAN+U+rVV10 is usually too narrow, so it needn't be nearer the real one than the gap without.", "r²SCAN+U+rVV10 can choose the wrong magnetic order, or give one to a crystal that really has none."], "caution": "Some of these results are doubtful; see the notes after them.", "values": {"neel_temperature_K": 3.0, "mean_field_temperature_K": 5.0, "curie_weiss_temperature_K": -5.0, "model_keeps_the_order": true, "magnon_bandwidth_meV": 0.87, "mean_spins_with_what_they_induce_μB": {"Co": 3.0}, "chief_couplings": [{"pair": "Co–Co", "distance_Å": 7.53, "neighbours": 2, "spins": "opposed", "J_meV": -0.24}, {"pair": "Co–Co", "distance_Å": 9.0, "neighbours": 2, "spins": "opposed", "J_meV": -0.38}, {"pair": "Co–Co", "distance_Å": 9.36, "neighbours": 4, "spins": "opposed", "J_meV": -0.02}]}, "structure": {"cell": {"a": 9.863, "b": 11.608, "c": 14.484}, "sites": [["Cs", "4c", 0.0842, 0.25, 0.0469], ["Cs", "8d", 0.0784, 0.0129, 0.3267], ["Co", "4c", 0.1876, 0.25, 0.6051], ["I", "4c", 0.1396, 0.25, 0.7821], ["I", "4c", 0.3258, 0.25, 0.264], ["I", "4c", 0.4652, 0.25, 0.9921], ["I", "8d", 0.1913, 0.5578, 0.0629]], "relaxed_in": "r²SCAN+U+rVV10 (U = 2.3 eV on Co)", "starting_structure": "a measured one from the Crystallography Open Database"}, "ground_state": {"method": "r²SCAN+U+rVV10", "program": "dft", "energy_above_hull_meV_per_atom": 0, "magnetic_order": "antiferromagnetic"}, "notes_on_the_results": {"notes": ["They are fitted to E = −Σ J e·e over pairs of unit vectors, so a positive J favours parallel spins. There are 4 couplings, out to 9.4 Å, which take in those of longer bonds. Of the couplings, 1 is too small to tell from none, and taken as none. The fit misses the energies by 0.04 meV per spin, where those energies span 1.4 meV per spin. So large a misfit could hide weak couplings that matter, so the results are rough.", "All of one atom's couplings add up to: Co +1.30 meV. In such a sum each counts as positive where it favours this order. In the model, parallel spins lie 1.3 meV per spin above this order, with the structure held.", "In the model this order is stable against every small turn, so no spiral, canting or other order lies lower.", "The order's stiffness depends on distant couplings, which stand in for all longer ones, so the Monte Carlo's figure is rough.", "The magnons are from linear spin-wave theory without anisotropy, and long waves travel at 0.77 km/s in the fastest direction and 0.22 in the slowest. But the long waves depend too much on distant couplings for that to be given as a value.", "The remaining notes are on the crystal's structure and ground state.", "The ground state's band edges weren't searched for again with spin–orbit coupling, so its gap with that may be too wide."]}, "run_times": {"this_property": ["r²SCAN+U+rVV10 single point, 10 runs (spin-polarised): from 20 s (36 atoms, 8 k-points) to 2.4 min (72 atoms, 4 k-points) on 16 vCPUs, summing to 12 min.", "UppASD, classical Heisenberg Monte Carlo temperature scan with the model's ground state and spin waves (4 spins and 16 couplings per cell, supercells of some thousands of spins): 17 s on 16 vCPUs (Intel Xeon).", "Together these used 3.3 vCPU-hours."]}}